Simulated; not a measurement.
{"material": "amorphous SiO₂/largely crystalline HfO₂ with an oxide layer of 50% Be and 50% C, at 3.6×10¹⁴ cations/cm²", "family": "thinner and thicker dipole layers between amorphous silica and largely crystalline hafnia", "design": {"dopant": "Be", "codopant": "C", "share": 50, "cations": 4}, "added_cations_1e14_per_cm2": {"Be": 1.81, "C": 1.81}, "method": "Learned potentials made this structure. NEP89 quenched the two films, and PET-MAD relaxed them, and then, with every mass set to 25 u, melted the middle of the stack at 5000 K, held it at 3200 K for 4.5 ps, cooled it to 1400 K in 9 ps and then to 100 K, and relaxed it. r²SCAN at 500 eV (PAW, Γ point, dipole correction) then relaxed it for up to 12 steps, towards 0.12 eV/Å. Atoms tagged 0 stayed where the potentials put them, and those tagged 2 moved as one body. The undoped stacks' and crystalline oxides' values were calculated beforehand in the DFT code, with the same PAW files. A threshold shift is the vacuum step of a blank, which is the same stack with a layer of HfO₂, less this stack's. In trials with C alone, at eight cations a cell, no chain of bonds joined the silica to the hafnia in 12 of 16 cells. The shift of such a cell is that of two separate faces with the oxide between them, and not of a bonded gate stack. About half of the carbon was free CO₂. The blank's layer has as many cations as this one. What HSE06 adds to the blank is taken from a blank with eight. No cell was tested for whether bonds still join the silica to the hafnia.", "check_against_measurements": "At this dose the method failed its check. With La, Al and Y, mean shifts from the blank were 0.165 V off, where predicting no shift gives 0.166, though the three came out in the measured order. From the stack with no layer, which wasn't the check's zero, they were 0.05 V off. The measured values were interpolated or scaled from other doses, and the other elements and quantities are unchecked at this one. No measured shift was compared for Be. No measured shift was compared for C.", "limits": "There is no silicon channel, gate metal or fixed charge, and the layer was put at the interface by hand. The potentials have no explicit long-range electrostatics. PET-MAD's energies favour large dipoles more than r²SCAN's do, so it probably exaggerates differences between layers. The slab's free faces can set its gap. The melt's height is fixed by an assumed volume for each oxide, which the added thickness mostly repeats.", "note": "This is one small glass. Its step scatters from glass to glass by 0.6 to 1.2 V, depending on the layer, so only the mean of many is a prediction. A state's shares are as the DFT code divides it among the atoms, and another division would give other shares.", "zero_of_the_shifts": "The blank only adds HfO₂ to HfO₂, which should shift nothing, yet its vacuum step lies 0.21 ± 0.05 V from that of the stack with no layer, for an unknown cause. So the zero of these shifts is unsure by about that much, and those from the blank were mostly more negative than the measured ones. This layer's mean shift is negative from the blank and positive from the stack with no layer, so the calculation doesn't show which way it moves a threshold.", "threshold_shift_of_all_cells_V": {"mean": -0.078, "standard_error": 0.097, "cells": 120, "mean_from_the_stack_with_no_layer": 0.145}, "r2SCAN": {"vacuum_step_hafnia_less_silica_eV": -0.068, "slab_gap_eV": 3.549, "highest_filled_state_shares": {"O": 0.96, "Si": 0.0, "Hf": 0.04, "Be": 0.0, "C": 0.0}, "lowest_empty_state_shares": {"O": 0.56, "Si": 0.44, "Hf": 0.0, "Be": 0.0, "C": 0.0}, "threshold_shift_V": -1.503, "largest_force_left_eV_per_angstrom": 1.297, "dopants": {"Be": {"effective_coordination_number": 2.88, "oxygen_bond_angstrom": 1.517, "share_of_its_oxygens_on_Si": 0.83, "share_of_its_oxygens_on_Hf": 0.5}, "C": {"effective_coordination_number": 1.99, "oxygen_bond_angstrom": 1.162, "share_of_its_oxygens_on_Si": 0.0, "share_of_its_oxygens_on_Hf": 0.25}}, "Si_O_Si_bridges": 41, "oxygens_on_one_Si": 15, "O_O_bonds": 0}, "structure_from_the_learned_potentials": {"cell_angstrom": [10.5, 10.5, 28.0], "elements": "O O O O O Si Si O O O O O O O Si O O Si O O O Si Si Si Si O O Si O O O Si O Si O O O O O O O Si O O O Si O Si O O Si Si O O Si O Si O O Si Si O O O Si O Si O O Si O Si Hf Hf Hf Hf Hf O O O O Hf O O Hf O Hf Hf Hf O O O O Hf O Hf O O O O O O O O O O O O O O O Hf Hf O Hf O Hf O O O Hf O Hf O O O O Hf O Hf O Hf Hf Hf O O O O O O O O O Hf O O Be O C C Be O O O", "tags": "1110111100111110000111101000101100000110110110000100000100101100011000012121212121222121221112221112222122112112122122121111221111112122122122111111111111", "positions_angstrom": [[3.775, 1.104, 12.583], [2.056, 7.952, 10.711], [2.316, 4.904, 10.176], [6.349, 4.383, 5.954], [7.021, 8.921, 9.596], [5.442, 8.955, 13.444], [2.565, 3.974, 11.477], [5.439, 8.649, 11.824], [3.03, 7.819, 6.307], [0.044, 4.913, 8.685], [10.086, 0.156, 10.358], [0.48, 2.767, 14.958], [9.448, 10.493, 13.336], [8.966, 2.264, 12.595], [2.62, 1.092, 11.507], [4.617, 9.996, 6.475], [5.6, 1.878, 5.961], [1.66, 4.864, 8.741], [2.139, 3.711, 7.709], [6.27, 7.777, 14.217], [0.267, 6.44, 11.962], [8.507, 3.525, 11.712], [2.484, 9.053, 9.602], [7.954, 4.515, 6.219], [6.543, 7.925, 10.851], [3.749, 8.804, 8.656], [10.024, 2.492, 7.64], [2.183, 3.877, 6.088], [7.906, 2.969, 15.399], [4.959, 3.397, 8.034], [0.226, 8.94, 12.272], [1.332, 1.781, 15.945], [3.728, 3.622, 5.658], [8.817, 10.15, 6.355], [9.662, 0.844, 5.623], [1.021, 2.878, 5.493], [1.15, 9.013, 8.653], [4.064, 4.324, 12.04], [6.187, 6.734, 9.721], [2.187, 6.271, 8.146], [1.367, 4.136, 12.505], [5.538, 3.831, 12.504], [5.723, 0.973, 8.433], [9.892, 8.135, 10.0], [2.735, 10.466, 10.341], [6.803, 7.678, 8.506], [1.872, 5.429, 5.679], [10.202, 9.527, 9.137], [5.679, 7.827, 7.336], [2.509, 2.507, 10.756], [5.149, 3.364, 6.406], [10.038, 2.383, 6.012], [9.385, 9.998, 7.856], [8.171, 4.303, 7.834], [5.798, 0.552, 6.851], [5.189, 2.381, 10.677], [9.48, 3.697, 8.582], [8.848, 3.365, 5.472], [1.204, 0.908, 12.316], [4.233, 8.568, 7.141], [0.497, 7.722, 11.146], [9.073, 3.374, 10.149], [7.244, 10.468, 6.471], [8.555, 5.945, 5.702], [9.135, 7.288, 6.421], [1.186, 6.024, 17.663], [5.261, 2.307, 9.172], [8.223, 7.359, 7.78], [0.26, 7.228, 6.599], [1.817, 6.752, 6.634], [8.934, 8.699, 5.62], [10.397, 0.088, 11.964], [1.009, 1.295, 22.091], [4.926, 4.842, 18.336], [3.603, 3.045, 21.006], [4.918, 8.13, 18.427], [8.851, 6.545, 20.983], [3.999, 3.098, 18.856], [2.487, 4.794, 20.711], [5.22, 1.877, 16.263], [7.732, 4.796, 20.699], [7.538, 9.147, 15.47], [4.974, 3.049, 22.48], [7.416, 10.04, 22.516], [6.268, 1.294, 22.103], [1.632, 2.176, 17.515], [3.604, 6.547, 21.004], [4.444, 0.952, 14.413], [8.849, 10.045, 20.982], [2.16, 3.043, 22.528], [0.053, 0.741, 16.213], [3.755, 6.567, 18.828], [6.237, 6.472, 18.636], [6.268, 4.795, 22.1], [10.218, 3.045, 22.458], [1.013, 4.793, 22.093], [6.414, 8.36, 16.983], [6.333, 10.255, 14.021], [5.419, 2.78, 13.785], [5.013, 1.301, 20.521], [5.014, 8.295, 20.52], [7.417, 6.545, 22.514], [2.159, 6.546, 22.52], [9.076, 10.094, 18.859], [7.733, 8.294, 20.696], [10.26, 1.298, 20.502], [6.636, 3.883, 17.585], [8.081, 0.495, 15.91], [10.261, 8.299, 20.503], [6.451, 0.856, 18.357], [4.008, 9.952, 18.751], [6.27, 8.293, 22.098], [9.284, 1.77, 14.58], [7.416, 3.046, 22.516], [1.012, 8.296, 22.091], [6.083, 5.076, 13.538], [3.602, 10.048, 21.003], [4.972, 10.048, 22.475], [4.609, 4.988, 16.381], [2.158, 10.046, 22.524], [4.608, 1.304, 18.182], [9.08, 6.681, 18.85], [7.739, 6.619, 17.371], [4.05, 9.395, 14.102], [10.219, 6.546, 22.458], [4.973, 6.547, 22.48], [9.126, 2.393, 18.43], [6.074, 4.053, 15.432], [2.414, 7.144, 14.881], [10.105, 8.514, 18.425], [1.109, 9.74, 18.32], [7.577, 2.032, 17.298], [8.85, 3.046, 20.983], [0.194, 1.043, 18.398], [2.485, 1.298, 20.708], [10.261, 4.794, 20.505], [3.601, 8.188, 16.569], [2.488, 8.299, 20.71], [5.011, 4.8, 20.52], [8.955, 8.172, 16.761], [10.217, 10.051, 22.457], [7.732, 1.295, 20.705], [7.488, 5.717, 15.58], [7.726, 6.346, 13.549], [7.639, 7.302, 11.831], [2.694, 1.204, 15.311], [0.176, 5.05, 12.461], [8.829, 8.023, 14.228], [3.033, 7.675, 15.685], [0.273, 5.398, 17.319], [9.679, 8.944, 13.44], [9.843, 4.827, 16.932], [9.05, 4.814, 12.636], [6.91, 3.779, 11.607]]}, "structure_after_r2SCAN": {"cell_angstrom": [10.5, 10.5, 28.0], "elements": "O O O O O Si Si O O O O O O O Si O O Si O O O Si Si Si Si O O Si O O O Si O Si O O O O O O O Si O O O Si O Si O O Si Si O O Si O Si O O Si Si O O O Si O Si O O Si O Si Hf Hf Hf Hf Hf O O O O Hf O O Hf O Hf Hf Hf O O O O Hf O Hf O O O O O O O O O O O O O O O Hf Hf O Hf O Hf O O O Hf O Hf O O O O Hf O Hf O Hf Hf Hf O O O O O O O O O Hf O O Be O C C Be O O O", "tags": "1110111100111110000111101000101100000110110110000100000100101100011000012121212121222121221112221112222122112112122122121111221111112122122122111111111111", "positions_angstrom": [[3.744, 0.808, 12.621], [1.986, 7.77, 10.632], [2.389, 4.723, 10.14], [6.349, 4.383, 5.954], [6.984, 8.816, 9.685], [5.461, 8.502, 13.452], [2.615, 3.826, 11.488], [5.408, 8.283, 11.825], [3.03, 7.819, 6.307], [0.044, 4.913, 8.685], [10.032, 0.155, 10.312], [0.787, 2.277, 14.924], [9.278, 10.204, 13.312], [9.447, 1.8, 12.313], [2.541, 0.885, 11.606], [4.617, 9.996, 6.475], [5.6, 1.878, 5.961], [1.66, 4.864, 8.741], [2.139, 3.711, 7.709], [6.306, 7.296, 14.146], [0.086, 6.312, 11.816], [8.714, 3.107, 11.645], [2.462, 8.945, 9.614], [7.954, 4.515, 6.219], [6.53, 7.666, 10.828], [3.749, 8.804, 8.656], [10.024, 2.492, 7.64], [2.183, 3.877, 6.088], [8.067, 2.444, 15.224], [4.959, 3.397, 8.034], [0.128, 8.866, 12.126], [1.54, 1.272, 15.956], [3.728, 3.622, 5.658], [8.817, 10.15, 6.355], [9.662, 0.844, 5.623], [1.021, 2.878, 5.493], [1.15, 9.013, 8.653], [4.123, 4.067, 12.068], [6.188, 6.597, 9.596], [2.187, 6.271, 8.146], [1.428, 4.122, 12.493], [5.606, 3.34, 12.278], [5.723, 0.973, 8.433], [9.84, 8.092, 9.885], [2.703, 10.319, 10.402], [6.803, 7.678, 8.506], [1.872, 5.429, 5.679], [10.202, 9.527, 9.137], [5.679, 7.827, 7.336], [2.463, 2.32, 10.872], [5.149, 3.364, 6.406], [10.038, 2.383, 6.012], [9.385, 9.998, 7.856], [8.171, 4.303, 7.834], [5.798, 0.552, 6.851], [5.187, 2.363, 10.674], [9.48, 3.697, 8.582], [8.848, 3.365, 5.472], [1.164, 0.641, 12.42], [4.233, 8.568, 7.141], [0.399, 7.638, 11.062], [9.177, 3.204, 10.081], [7.244, 10.468, 6.471], [8.555, 5.945, 5.702], [9.135, 7.288, 6.421], [1.162, 5.897, 17.355], [5.241, 2.299, 9.161], [8.223, 7.359, 7.78], [0.26, 7.228, 6.599], [1.817, 6.752, 6.634], [8.934, 8.699, 5.62], [10.193, 0.198, 11.952], [1.071, 0.569, 21.858], [5.001, 4.188, 18.106], [3.666, 2.319, 20.773], [4.941, 7.44, 18.21], [8.914, 5.819, 20.75], [4.118, 2.411, 18.604], [2.549, 4.068, 20.477], [5.48, 1.452, 16.091], [7.794, 4.07, 20.465], [7.645, 8.645, 15.44], [5.037, 2.323, 22.246], [7.479, 9.314, 22.283], [6.331, 0.568, 21.869], [1.619, 1.614, 17.547], [3.667, 5.821, 20.77], [4.604, 0.532, 14.354], [8.912, 9.319, 20.749], [2.223, 2.317, 22.294], [0.248, 0.194, 16.015], [3.784, 5.846, 18.588], [6.259, 5.836, 18.482], [6.331, 4.069, 21.866], [10.281, 2.319, 22.225], [1.075, 4.067, 21.86], [6.481, 7.757, 16.862], [6.385, 9.788, 14.009], [5.51, 2.335, 13.609], [5.076, 0.575, 20.288], [5.076, 7.569, 20.286], [7.48, 5.819, 22.281], [2.222, 5.82, 22.286], [9.141, 9.356, 18.639], [7.795, 7.568, 20.462], [10.323, 0.572, 20.268], [6.837, 3.483, 17.356], [8.277, -0.019, 15.873], [10.324, 7.573, 20.27], [6.468, 0.219, 18.106], [4.05, 9.257, 18.525], [6.333, 7.567, 21.865], [9.538, 1.286, 14.641], [7.479, 2.32, 22.283], [1.075, 7.57, 21.857], [6.261, 4.601, 13.276], [3.664, 9.322, 20.769], [5.035, 9.322, 22.241], [4.729, 4.404, 16.139], [2.22, 9.32, 22.29], [4.626, 0.617, 17.929], [9.141, 5.957, 18.615], [7.758, 5.966, 17.216], [4.079, 8.993, 14.082], [10.282, 5.82, 22.224], [5.035, 5.821, 22.246], [9.12, 1.756, 18.291], [6.238, 3.571, 15.189], [2.434, 6.538, 14.56], [10.231, 7.792, 18.207], [1.162, 9.098, 18.082], [7.562, 1.502, 17.13], [8.912, 2.32, 20.75], [0.179, 0.359, 18.23], [2.548, 0.572, 20.475], [10.324, 4.068, 20.272], [3.673, 7.404, 16.317], [2.55, 7.573, 20.476], [5.074, 4.074, 20.287], [9.009, 7.515, 16.586], [10.279, 9.325, 22.223], [7.795, 0.569, 20.471], [7.643, 5.203, 15.344], [7.805, 5.96, 13.397], [7.65, 6.963, 11.707], [2.998, 0.692, 15.566], [0.194, 4.927, 12.335], [8.869, 7.679, 14.066], [3.072, 6.975, 15.411], [0.442, 5.018, 17.017], [9.609, 8.687, 13.253], [10.193, 4.237, 16.635], [9.162, 4.406, 12.562], [7.125, 3.049, 11.626]]}, "run_times": ["melt and quench of 2 cells with the learned potential PET-MAD, 64 runs (154 atoms): 2,190 to 4,213 s each on 4 vCPUs (AMD EPYC, Intel Xeon).", "r²SCAN relaxation, 121 runs (154 atoms): 111 to 4,008 s each on 16 vCPUs (AMD EPYC, Intel Xeon).", "HSE06 single point, 4 runs (154 atoms): 328 to 388 s each on 16 vCPUs (AMD EPYC)."]}